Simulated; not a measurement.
{"formula": "TiSbTe4", "space_group": "C2/m", "property": "relaxed structure and formation energy", "method": {"name": "r²SCAN+rVV10", "program": "dft", "known_error": "On layered crystals in our tests, it missed measured formation enthalpies by 0.08 eV per atom and volumes by 1.9% on average. Its competing phases and elements may have used any of our builds. Put on one zero, their energies agreed within 0.13 meV per atom in nine of ten, but about one magnetic run in fifty ended in another state."}, "notes": ["A learned potential took the relaxation's first steps, and DFT finished it. No distortion of lower symmetry was looked for, except any that an order of spins or orbitals brings, so the crystal may be unstable against one.", "The values with spin–orbit coupling rest on a further run, with no atom moved. All the others leave it out.", "The hull is built from a list of measured and predicted phases of these elements, in the same method. Most of those were relaxed by a learned potential and then loosely by DFT, which in a few left the potential's cell as it was.", "In our tests the cohesive energies of 22 transition metals missed by 0.4 eV per atom on average, and a compound carries its elements' errors in proportion.", "The states at the Fermi level are averaged over about 0.1 eV.", "A label such as Te1 counts that element's sites, in the structure's order.", "Our list of phases has no other structure of this formula, so none was compared."], "values": {"formation_energy_eV_per_atom": -0.419, "energy_above_hull_meV_per_atom": 50, "cohesive_energy_eV_per_atom": 3.37, "band_gap_eV": 0.0, "states_at_fermi_level_per_eV_per_atom": 0.52, "unenhanced_sommerfeld_coefficient_mJ_per_K2_per_mol_of_atoms": 1.23, "density_g_per_cm3": 6.25, "volume_Å3_per_atom": 30.11, "magnetic_order": "none", "formation_energy_with_spin_orbit_eV_per_atom": -0.42, "band_gap_with_spin_orbit_eV": 0.0, "states_at_fermi_level_with_spin_orbit_per_eV_per_atom": 0.5, "dimensions_of_bonding": 2, "is_polar": false, "nearest_neighbours_Å": {"Ti–Te": 2.78, "Sb–Te": 2.98}, "neighbours": {"Ti": "6 Te (2 at 2.78 and 4 at 2.79 Å) [TiTe₆ octahedron]", "Sb": "6 Te (4 at 2.98 and 2 at 3.00 Å) [SbTe₆ octahedron, angles 82 to 98°]", "Te1": "1 Ti at 2.78 Å and 2 Sb at 2.98 Å", "Te2": "2 Ti at 2.79 Å and 1 Sb at 3.00 Å"}, "shortest_distances_of_other_pairs_Å": {"Ti–Ti": 3.9, "Sb–Sb": 3.9}, "lowest_mixture_of_other_formulas": [{"formula": "TiTe2", "space_group": "P-3m1", "share_of_atoms": 0.5, "formation_energy_eV_per_atom": -0.83, "structure_is_from": "the Materials Project"}, {"formula": "Sb2Te3", "space_group": "R-3m", "share_of_atoms": 0.417, "formation_energy_eV_per_atom": -0.128, "structure_is_from": "the Materials Project"}, {"formula": "Te", "share_of_atoms": 0.083}], "energy_above_that_mixture_meV_per_atom": 50}, "structure": {"cell": {"a": 14.406, "b": 3.9, "c": 7.326, "beta": 118.63}, "sites": [["Ti", "2a", 0, 0, 0], ["Sb", "2d", 0, 0.5, 0.5], ["Te", "4i", 0.1356, 0, 0.8283], ["Te", "4i", 0.3713, 0, 0.7221]], "relaxed_in": "r²SCAN+rVV10", "before_relaxation": {"source": "a calculated one from the Alexandria database", "space_group": "C2/m", "cell": {"a": 14.635, "b": 3.892, "c": 7.414, "beta": 117.8}, "sites": [["Ti", "2a", 0, 0, 0], ["Sb", "2d", 0, 0.5, 0.5], ["Te", "4i", 0.1341, 0, 0.8292], ["Te", "4i", 0.3734, 0, 0.726]]}}, "notes_on_the_results": {"notes": ["Through its 6 Te, Ti shares edges with 2 Ti and 4 Sb. Through its 6 Te, Sb shares edges with 4 Ti and 2 Sb.", "The strongest bonds, judged by their lengths, form layers, and the shortest contact between those is Te–Te at 3.61 Å.", "The formation energy is relative to ω-Ti (lower in r²SCAN+rVV10 than its usual form), rhombohedral Sb and trigonal Te.", "No lower state came from starting with parallel or opposed spins."]}, "run_times": {"relaxation_and_ground_state": ["The learned potential PET-MAD, first guess at the structure, which DFT may not use (6 atoms): 11 s on 4 vCPUs (AMD EPYC).", "r²SCAN+rVV10 single point, 5 runs (6 atoms): from 9 s (200 k-points, light settings) to 11 s (240 k-points, light settings) on 4 vCPUs (AMD EPYC), summing to 48 s.", "r²SCAN+rVV10 single point, 7 runs (spin-polarised, light settings): from 7 s (6 atoms, 200 k-points) to 13 s (12 atoms, 120 k-points) on 16 vCPUs (AMD EPYC), summing to 68 s.", "r²SCAN+rVV10 relaxation, 2 runs (6 atoms): 19 s (240 k-points, 10 steps) and 22 s (512 k-points, 7 steps) on 16 vCPUs (AMD EPYC).", "r²SCAN+rVV10 single point with band energies (6 atoms, 240 k-points, bands at 314 k-points): 13 s on 16 vCPUs (AMD EPYC).", "r²SCAN+rVV10 single point with density of states (6 atoms, 108 k-points, 864-point k-mesh for the density of states): 9 s on 16 vCPUs (AMD EPYC).", "r²SCAN+rVV10+SOC single point with density of states (6 atoms, 108 k-points, 864-point k-mesh for the density of states): 27 s on 16 vCPUs (AMD EPYC).", "Together these used 46 vCPU-minutes."]}}